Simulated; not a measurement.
{"material": "amorphous Si₅₉N₄₁ at 2.867 g/cm³", "nominal_atomic_percent": {"N": 41.0, "Si": 59.0}, "how_its_cells_were_made": "Learned potentials (NEPs) cooled 6 melts of about 100 atoms (starting temperature 3300 to 3700 K) at 5.8 to 26 K/ps, at the stated density. Of several coolings of each, the amorphous one of lowest energy was annealed by the learned potential PET-MAD. The amorphous ones were 5 from NEP89 and 1 from the NEP fitted to PBEsol. VASP, in r²SCAN+rVV10 without spin, then relaxed each glass's atoms at 0 K. Springs hindered gas molecules from forming while it was hot. The density is an input. So fast a quench leaves far more dangling bonds than a real film has, and the composition may really crystallise or unmix.", "cell": "Number 2 of 6. One cell's values scatter about the glass's.", "atoms_in_the_cell": {"N": 42, "Si": 60}, "structure": {"method": "A learned potential's quench, last relaxed in r²SCAN+rVV10 by our DFT code.", "cubic_cell_side_angstrom": 10.961, "positions_angstrom": {"N": [[3.52, 5.83, 10.77], [10.33, 4.09, 8.38], [5.1, 5.14, 2.07], [6.74, 2.98, 2.29], [6.02, 9.88, 1.41], [6.44, 6.2, 10.66], [7.45, 6.82, 5.8], [8.98, 10.11, 8.37], [0.42, 7.52, 4.54], [2.77, 9.76, 10.87], [8.16, 9.04, 10.85], [4.03, 10.77, 8.66], [7.78, 4.89, 7.73], [5.45, 8.64, 9.82], [10.84, 9.75, 0.55], [6.99, 8.08, 3.31], [6.69, 0.18, 9.73], [0.62, 8.97, 7.03], [7.74, 7.55, 8.54], [9.91, 6.65, 6.81], [1.16, 4.42, 10.61], [9.42, 1.1, 10.3], [0.86, 4.87, 5.04], [9.66, 6.03, 10.89], [6.0, 9.36, 5.56], [8.35, 2.02, 8.13], [8.15, 3.84, 10.3], [7.83, 5.57, 1.82], [6.96, 4.77, 4.27], [3.23, 9.55, 6.25], [2.4, 6.79, 6.41], [4.52, 7.6, 1.52], [2.92, 6.36, 3.63], [1.13, 7.45, 10.44], [2.65, 4.07, 2.06], [9.61, 7.94, 2.22], [8.97, 9.02, 5.59], [4.28, 4.08, 4.56], [1.62, 8.21, 2.08], [0.08, 5.73, 2.47], [3.04, 8.1, 8.66], [4.21, 8.87, 3.53]], "Si": [[3.2, 7.76, 2.66], [2.78, 4.32, 0.32], [10.43, 4.91, 3.96], [5.53, 0.63, 8.45], [8.3, 0.57, 9.12], [5.97, 4.92, 7.7], [0.76, 10.71, 7.58], [8.93, 0.16, 2.49], [8.53, 2.38, 0.27], [0.27, 1.13, 9.57], [4.37, 9.68, 5.01], [4.97, 6.19, 0.7], [10.61, 0.54, 0.72], [2.5, 6.71, 9.61], [1.73, 6.36, 4.9], [0.04, 1.35, 5.94], [6.18, 7.13, 9.2], [8.77, 1.75, 6.42], [8.01, 5.44, 0.1], [8.32, 5.78, 4.65], [8.88, 8.63, 9.3], [6.55, 9.68, 10.73], [8.65, 3.7, 8.64], [3.74, 4.9, 3.13], [8.66, 10.36, 6.65], [5.8, 4.16, 5.4], [10.54, 7.05, 9.77], [5.13, 0.36, 1.86], [0.21, 7.44, 2.8], [8.27, 7.0, 2.76], [10.87, 0.47, 3.76], [9.82, 2.68, 3.74], [6.23, 2.08, 0.9], [2.87, 3.33, 7.6], [3.12, 0.36, 0.68], [1.38, 8.86, 0.47], [6.44, 10.81, 6.44], [2.33, 8.36, 7.09], [5.57, 8.6, 2.46], [4.92, 2.93, 8.6], [8.25, 6.51, 7.26], [1.54, 2.85, 2.6], [6.63, 4.62, 2.61], [10.47, 8.1, 5.95], [7.32, 8.36, 5.04], [2.07, 0.6, 2.78], [4.08, 0.82, 4.1], [10.38, 2.92, 1.56], [1.21, 3.16, 4.9], [10.78, 5.02, 0.86], [3.04, 0.14, 7.19], [9.29, 9.27, 1.2], [2.18, 5.54, 7.64], [6.64, 1.89, 5.37], [7.66, 1.93, 3.33], [3.41, 2.73, 5.34], [0.78, 3.38, 9.17], [10.88, 5.71, 7.93], [4.14, 2.51, 10.75], [3.84, 9.32, 9.53]]}}, "density": {"method": "It's an input.", "g_per_cm3": 2.87}, "pressure": {"method": "The static pressure at that density, in r²SCAN+rVV10 by our DFT code.", "known_error": "It was within 1.5 GPa of VASP's in 19 films. It depends on the quench, and isn't a prediction of a deposited film's stress.", "gpa": 0.9}, "thermal_conductivity": {"method": "Calculated by the harmonic theory of Allen and Feldman, in r²SCAN+rVV10 without spin, by our plane-wave PAW DFT code. That relaxed the cell's atoms again at its volume, to 0.003 eV/Å, and found its force constants by perturbation theory, at 500 eV and the k-point (¼, ¼, ¼). They were interpolated to 4×4×4 wavevectors. The long-ranged forces of the Born charges are left out in this cell, and the levels there are smeared by 0.05 eV. A mode's diffusivity sums its couplings to the others by the heat flux, and we gave that sum's delta function a Gaussian's standard deviation of 1.5 meV, which is four spacings of the lower half of the modes. The modes have Bose–Einstein statistics, and the structure is frozen at every temperature. Anharmonicity, the long free paths of sound waves, any electrons' heat and a film's interfaces are left out.", "known_error": "It failed its check, and can read far too low. For 17 films of silicon nitride, silicon and carbon at room temperature, it gave a median 0.7 of the measured value, and 0.4 to 1.0 for eight in ten. It told them apart no better than one constant does. Hydrogenated silicon came out at a third of the measured value, and a bulk diamond-like carbon at under a tenth. Three carbon films read 0.8 to 1.5 at room temperature, and 0.4 to 0.9 at 100 K.", "cautions": ["Some of these results are doubtful; see the notes after them."], "at_300_k_w_per_m_k": 1.05, "along_x_y_and_z_at_300_k_w_per_m_k": [1.17, 0.986, 1.01], "by_temperature_w_per_m_k": {"100 K": 0.467, "150 K": 0.704, "200 K": 0.867, "250 K": 0.977, "300 K": 1.05, "400 K": 1.15, "500 K": 1.2, "600 K": 1.23}, "notes_on_the_results": {"cautions": ["In this cell, halving or doubling the Gaussian changes the value at 100 K by 17%.", "Its response to a field was very uneven, or off by over 10% by the program's estimate, so it was run again without the field."]}}, "run_times": ["r²SCAN+rVV10 relaxation, perturbation theory with a field and Allen–Feldman sums in our DFT code (102 atoms): 697 s on 16 vCPUs (AMD EPYC).", "r²SCAN+rVV10 relaxation, perturbation theory and Allen–Feldman sums in our DFT code (102 atoms): 581 s on 16 vCPUs (AMD EPYC)."]}